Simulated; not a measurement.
{"formula": "Tm2Au2In", "space_group": "P4/mbm", "property": "optical response and colour of a metal", "method": {"name": "r²SCAN", "program": "our DFT code", "known_error": "In our tests on 21 metals, its reflectance near 633 nm missed the measured one by 4 percentage points in the median, but by 19 to 28 in copper, TiN and AuAl₂, and in an earlier test by 38 in VN."}, "notes": ["The spectrum is that of independent particles, without local fields or spin–orbit coupling. The free electrons' damping isn't calculated, but taken as 0.1 eV. The transitions between bands are smeared by 0.1 eV, and their lifetimes, which would smooth peaks and dips, are left out.", "A reflectance is a flat surface's at normal incidence, and the colour is that of its mirror reflection in daylight. They and ε are means over polarisations. The film is free-standing and has that mean ε, and the sunlight is AM1.5G. The sphere is far smaller than the wavelength, and a value for a range is a mean over photon energy. The dip is the lowest clear local minimum from 390 to 750 nm, and its place is only rough.", "The lowest plasmon is taken as the first energy at which ε₁ rises through zero with an ε₂ under 2, or under 5 if that zero is sharp. The strongest peak of energy loss can lie far higher. Over 8 eV ε₁ often grazes zero, so the plasmon can be many eV wide, and another zero could have counted. Its energy hasn't been tested against measurement.", "The remaining notes are on the crystal's structure and ground state.", "The ground state's values with spin–orbit coupling are our DFT code's without it, plus the changes that VASP finds in r²SCAN, since our DFT code can't add it with our PAW files that hold 4f electrons in the core."], "structure": {"cell": {"a": 7.839, "c": 3.638}, "sites": [["Tm", "4g", 0.1678, 0.6678, 0], ["Au", "4h", 0.3704, 0.8704, 0.5], ["In", "2b", 0, 0, 0.5]], "relaxed_in": "r²SCAN", "starting_structure": "a calculated one from the Materials Project"}, "values": {"unscreened_plasma_energy_of_free_electrons_eV": 4.24, "least_unscreened_plasma_energy_over_polarisations_eV": 3.17, "polarisation_of_plasmon_and_onset": "along c", "lowest_plasmon_eV": 11.84, "interband_onset_eV": null, "reflectance_percent": {"450 nm": 46, "550 nm": 54, "633 nm": 69, "650 nm": 68}, "permittivity_at_633_nm": {"ε1": -10, "ε2": 17}, "dip_in_reflectance": {"wavelength_nm": 460, "reflectance_percent": 45}, "interband_ε2": {"0.5 eV": 57, "0.75 eV": 52, "1 eV": 42, "1.25 eV": 31, "1.5 eV": 23, "2 eV": 16, "3 eV": 12, "5 eV": 5.1}, "plasmonic_quality_−ε1/ε2_at_633_nm": 0.58, "colour_CIELAB": {"L*": 80, "a*": 10, "b*": 11, "C*": 15}, "sunlight_absorbed_by_an_opaque_piece_percent": 37, "daylight_through_a_10_nm_film_percent": 36, "width_of_hyperbolic_range_eV": 0.0, "absorption_of_a_small_sphere_in_water_um2_per_um3": {"400 to 700 nm": 21, "700 to 1350 nm": 4.1}, "mean_interband_ε2_from_800_to_2500_nm": 40}, "ground_state": {"method": "r²SCAN", "program": "our DFT code", "energy_above_hull_meV_per_atom": 0, "magnetic_order_without_4f_moments": "none"}, "notes_on_the_results": {"notes": ["Our DFT code found the electrons' ground state again for the spectrum, with its own PAW datasets, at the structure that an earlier build had relaxed. The spectrum's ε₁ includes, at each photon energy, the part from the empty bands above those that are summed, and from the atoms' cores where their datasets allow that.", "The free electrons' plasma energy is 4.24 eV (3.2 across c and 5.8 along c). The plasmon is given for light polarised along c, where the crystal conducts best. That polarisation's ε₁ first rises through zero at 3.14 eV, but with an ε₂ of 7.9 that is too damped to count as a plasmon. The lowest zero that is sharp, or has little loss, is the plasmon at 11.84 eV.", "Up to 8 eV, the mean ε₂ of the transitions between bands has a local peak of 14 at 2.8 eV. For light polarised along c, the ε₂ of the transitions between bands is already over 1 at 0.3 eV, the lowest energy that is looked at, so no onset is given. A clear window, in which it stays under 1 just above the plasmon, is looked for only where the plasmon lies under 5 eV.", "At 633 nm, by axis, ε is −8.7 + 23i across c and −13 + 6.9i along c. Depending on the polarisation, it reflects 64% across c and 79% along c, a contrast of 15 points.", "Between 0.5 and 5 eV, a small sphere of it in water absorbs with its most prominent peak at 2.30 eV, where its cross-section for each volume is 30 μm² per μm³ and ε is −4.7 + 4.7i for the polarisation that absorbs most. By 5 eV that cross-section has risen further, to 92. The sphere's plasmon needs ε₁ near −3.5 and a small ε₂.", "From 6.26 eV to 7.77 eV, ε₁ is negative for one polarisation and positive for another, and that is the widest of several such stretches. But to count as hyperbolic it has to be larger in size than ε₂ in both, and no such range is 0.05 eV wide. Within that stretch it comes nearest at 7.56 eV, where ε is −0.90 + 4.4i across c and 1.2 + 4.6i along c.", "r²SCAN puts the filled d bands of Au too high, so any transitions from them begin too low, in a true metal by some tenths of an eV. The 4f electrons of Tm are held in the core, so their absorption is missing.", "ε₁ only grazes zero at the plasmon of 11.84 eV, so a small change in ε₁ would remove that crossing. At energies just above the plasmon it stays under 0.03, and it turns negative again at 11.93 eV. Its widest positive stretch after that is from 13.44 eV to the spectrum's end, at 23.57 eV.", "The remaining notes are on the crystal's structure and ground state.", "Tm is calculated as trivalent, with its 4f electrons held in the core, so their moment and levels are left out. For the structure and ground state, its PAW file is pslibrary's, regenerated with an added f projector that was set by agreement with VASP."]}, "run_times": {"this_property": ["Our DFT code, r²SCAN single point with independent-particle optics (10 atoms, 256 k-points, 84 empty bands, k·p interpolation between the k-points): 29 s on 16 vCPUs (Intel Xeon)."]}}